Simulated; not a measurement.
{"formula": "Ni4Pd4Pt", "space_group": "I4/mmm", "property": "relaxed structure and formation energy", "method": {"name": "r²SCAN", "program": "dft", "known_error": "On magnetic metals in our tests, it missed measured formation enthalpies by 0.08 eV per atom and volumes by 2% on average. Its competing phases and elements may have used any of our builds. Put on one zero, their energies agreed within 0.13 meV per atom in nine of ten, but about one magnetic run in fifty ended in another state."}, "notes": ["A learned potential took the relaxation's first steps, and DFT finished it. No distortion of lower symmetry was looked for, except any that an order of spins or orbitals brings, so the crystal may be unstable against one.", "The values with spin–orbit coupling rest on a further run, with no atom moved and the spins started along c. All the others leave it out.", "The hull is built from a list of measured and predicted phases of these elements, in the same method. Most of those were relaxed by a learned potential and then loosely by DFT, which in a few left the potential's cell as it was.", "In our tests the cohesive energies of 22 transition metals missed by 0.4 eV per atom on average, and a compound carries its elements' errors in proportion.", "The states at the Fermi level are averaged over about 0.1 eV.", "The formation energy is relative to ferromagnetic fcc Ni, fcc Pd (ferromagnetic in r²SCAN, unlike the real metal; the moments lower that metal by about 10 meV per Pd atom) and fcc Pt.", "Our list of phases has no other structure of this formula, so none was compared.", "r²SCAN can give a metal moments that are too large, or that the real one lacks, and can choose the wrong order."], "structure": {"cell": {"a": 8.074, "c": 3.653}, "sites": [["Ni", "8h", 0.3333, 0.3333, 0], ["Pd", "8i", 0.3256, 0, 0], ["Pt", "2a", 0, 0, 0]], "relaxed_in": "r²SCAN", "before_relaxation": {"source": "a calculated one from the Alexandria database", "space_group": "I4/mmm", "cell": {"a": 8.127, "c": 3.716}, "sites": [["Ni", "8h", 0.3341, 0.3341, 0], ["Pd", "8i", 0.3261, 0, 0], ["Pt", "2a", 0, 0, 0]]}}, "values": {"formation_energy_eV_per_atom": 0.0, "energy_above_hull_meV_per_atom": 51, "cohesive_energy_eV_per_atom": 4.52, "band_gap_eV": 0.0, "states_at_fermi_level_per_eV_per_atom": 1.14, "unenhanced_sommerfeld_coefficient_mJ_per_K2_per_mol_of_atoms": 2.69, "density_g_per_cm3": 11.93, "volume_Å3_per_atom": 13.23, "magnetic_order": "ferromagnetic", "kind_of_order_is_decided_in_this_method": true, "net_moment_μB_per_formula_unit": 5.11, "formation_energy_with_spin_orbit_eV_per_atom": 0.002, "band_gap_with_spin_orbit_eV": 0.0, "states_at_fermi_level_with_spin_orbit_per_eV_per_atom": 1.19, "dimensions_of_bonding": 3, "is_polar": false, "nearest_neighbours_Å": {"Ni–Pd": 2.61, "Pd–Pt": 2.63}, "neighbours": {"Ni": "6 Pd (4 at 2.61 and 2 at 2.69 Å), 4 Ni (2 at 2.64 and 2 at 2.69 Å) and 2 Pt at 2.64 Å [cuboctahedron]", "Pd": "6 Ni (4 at 2.61 and 2 at 2.69 Å), 1 Pt at 2.63 Å and 5 Pd (4 at 2.70 and 1 at 2.82 Å) [cuboctahedron]", "Pt": "4 Pd at 2.63 Å and 8 Ni at 2.64 Å [cuboctahedron]"}, "shortest_distances_of_other_pairs_Å": {"Pt–Pt": 3.65}, "lowest_mixture_of_other_formulas": [{"formula": "NiPd3", "space_group": "P4/mmm", "share_of_atoms": 0.593, "formation_energy_eV_per_atom": -0.023, "structure_is_by_analogy": true}, {"formula": "Ni3Pt", "space_group": "Pm-3m", "share_of_atoms": 0.37, "formation_energy_eV_per_atom": -0.09, "structure_is_from": "the Materials Project"}, {"formula": "NiPt", "space_group": "P4/mmm", "share_of_atoms": 0.037, "formation_energy_eV_per_atom": -0.132, "structure_is_from": "the Materials Project"}], "energy_above_that_mixture_meV_per_atom": 51}, "run_times": {"relaxation_and_ground_state": ["The learned potential PET-OMat, first guess at the structure, which DFT may not use (9 atoms): 14 s on 4 vCPUs (AMD EPYC).", "r²SCAN single point, 11 runs: from 7 s (9 atoms, 320 k-points, light settings) to 45 s (9 atoms, 320 k-points, spin-polarised, light settings) on 4 vCPUs (AMD EPYC), summing to 3.0 min.", "r²SCAN single point, 9 runs (spin-polarised): from 13 s (18 atoms, 160 k-points, light settings) to 95 s (36 atoms, 192 k-points, light settings) on 16 vCPUs, summing to 6.2 min.", "r²SCAN relaxation, 3 runs (spin-polarised, 6 steps): from 10 s (9 atoms, 320 k-points) to 53 s (18 atoms, 175 k-points) on 16 vCPUs, summing to 90 s.", "r²SCAN single point with band energies (9 atoms, 1,029 k-points, bands at 229 k-points, spin-polarised): 36 s on 16 vCPUs (AMD EPYC).", "r²SCAN single point with density of states (9 atoms, 192 k-points, 1,536-point k-mesh for the density of states, spin-polarised): 9 s on 16 vCPUs (AMD EPYC).", "r²SCAN+SOC single point with density of states (9 atoms, 192 k-points, 1,536-point k-mesh for the density of states): 45 s on 16 vCPUs (Intel Xeon).", "Together these used 2.7 vCPU-hours."]}}